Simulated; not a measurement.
{"formula": "CsKHg2Sb2", "space_group": "P-3m1", "property": "relaxed structure and formation energy", "method": {"name": "r²SCAN+rVV10", "program": "our DFT code"}, "notes": ["A learned potential took the relaxation's first steps, and DFT finished it. No distortion of lower symmetry was looked for, except any that an order of spins or orbitals brings, so the crystal may be unstable against one.", "The values with spin–orbit coupling rest on a further run, with no atom moved. All the others leave it out. In our tests on six compounds, our DFT code and VASP differed by 0.01 eV per atom on average in the coupling's effect on the formation energy.", "The hull is built from a list of measured and predicted phases of these elements, in the same method. Most of those were relaxed by a learned potential and then loosely by DFT, which in a few left the potential's cell as it was.", "Our list of phases has no other structure of this formula, so none was compared.", "Its two gaps alone don't show whether spin–orbit coupling has inverted the bands."], "caution": "Some of these results are doubtful; see the notes after them.", "structure": {"cell": {"a": 4.838, "c": 10.718}, "sites": [["Cs", "1a", 0, 0, 0], ["K", "1b", 0, 0, 0.5], ["Hg", "2d", "1/3", "2/3", 0.2797], ["Sb", "2d", "1/3", "2/3", 0.734]], "relaxed_in": "r²SCAN+rVV10", "before_relaxation": {"source": "a calculated one from the Open Quantum Materials Database", "space_group": "P-3m1", "cell": {"a": 4.926, "c": 11.209}, "sites": [["Cs", "1a", 0, 0, 0], ["K", "1b", 0, 0, 0.5], ["Hg", "2d", "1/3", "2/3", 0.275], ["Sb", "2d", "1/3", "2/3", 0.7376]]}}, "values": {"formation_energy_eV_per_atom": -0.466, "energy_above_hull_meV_per_atom": 0, "cohesive_energy_eV_per_atom": 1.93, "band_gap_eV": 0.0, "states_at_fermi_level_per_eV_per_atom": 0.03, "unenhanced_sommerfeld_coefficient_mJ_per_K2_per_mol_of_atoms": 0.07, "density_g_per_cm3": 6.24, "volume_Å3_per_atom": 36.21, "magnetic_order": "none", "formation_energy_with_spin_orbit_eV_per_atom": -0.494, "band_gap_with_spin_orbit_eV": 0.2, "dimensions_of_bonding": 3, "is_polar": false, "nearest_neighbours_Å": {"Hg–Sb": 2.8, "K–Hg": 3.66, "Cs–Sb": 3.99}, "neighbours": {"Cs": "6 Sb at 3.99 Å, 6 Hg at 4.10 Å and 6 Cs at 4.84 Å", "K": "6 Hg at 3.66 Å and 6 Sb at 3.75 Å", "Hg": "3 Sb at 2.80 Å, 3 K at 3.66 Å and 3 Cs at 4.10 Å", "Sb": "3 Hg at 2.80 Å, 3 K at 3.75 Å and 3 Cs at 3.99 Å"}, "lowest_mixture_of_other_formulas": [{"formula": "KHgSb", "space_group": "P6_3/mmc", "share_of_atoms": 0.5, "formation_energy_eV_per_atom": -0.447, "structure_is_from": "the Materials Project"}, {"formula": "CsHgSb", "space_group": "P6_3/mmc", "share_of_atoms": 0.5, "formation_energy_eV_per_atom": -0.482, "structure_is_by_analogy": true}], "energy_above_that_mixture_meV_per_atom": -2}, "repeats": [{"of": "relaxation and ground state", "report": ["VASP relaxed CsKHg₂Sb₂ again in r²SCAN+rVV10, from our DFT code's structure but with its own starting spins, with VASP's own PAW files and energies of the elements. Our DFT code's values are in brackets.", "It has space group P-3m1, with a = 4.841 Å (4.838 Å), c = 10.720 Å (10.718 Å), and no atom shifted by more than 0.005 Å within the cell.", "Formation energy: −0.468 eV per atom (−0.466).", "Volume: 36.27 Å³ per atom (36.21).", "Gap: 0.00 eV (0.00)."], "run_times": {"this_calculation": ["The learned potential PET-OMat, finite-difference Hessian to precondition DFT's relaxation, 2 runs (6 atoms): 11 to 14 s each on 4 vCPUs (Intel Xeon)."]}}], "notes_on_the_results": {"notes": ["The states at the Fermi level are averaged over about 0.1 eV. Its bands overlap so little that this average may be what gives it most of them, so they and the Sommerfeld coefficient are only rough.", "The formation energy is relative to bcc Cs, bcc K, solid Hg and rhombohedral Sb.", "No lower state came from starting with parallel spins.", "It has no gap, as the valence and conduction bands overlap, by at least 0.05 eV.", "Its bands, in r²SCAN+rVV10, touch or overlap only slightly, and that functional can close a real gap."], "on_the_method": {"known_error": "On compounds with a large volume per atom in our tests, it missed measured formation enthalpies by 0.06 eV per atom and volumes by 1.7% on average. Its competing phases and elements may have used any of our builds. Put on one zero, their energies agreed within 0.13 meV per atom in nine of ten, but about one magnetic run in fifty ended in another state."}}, "run_times": {"relaxation_and_ground_state": ["The learned potential PET-MAD, first guess at the structure, which DFT may not use (6 atoms): 5 s on 4 vCPUs (AMD EPYC).", "Our DFT code, r²SCAN+rVV10 single point, 5 runs (6 atoms): from 10 s to 20 s (both of those: 243 k-points, spin-polarised, light settings) on 4 vCPUs (Intel Xeon), summing to 80 s.", "Our DFT code, r²SCAN+rVV10 relaxation (6 atoms, 108 k-points, 7 steps): 17 s on 4 vCPUs (Intel Xeon).", "Our DFT code, r²SCAN+rVV10 relaxation (6 atoms, 500 k-points, 4 steps): 17 s on 16 vCPUs (Intel Xeon).", "Our DFT code, r²SCAN+rVV10 single point with band energies, 2 runs (6 atoms, 243 k-points): 9 s (bands at 139 k-points) and 16 s (bands at 415 k-points) on 16 vCPUs (Intel Xeon).", "Our DFT code, r²SCAN+rVV10 single point with band energies, 2 runs (6 atoms, 243 k-points): 14 s (bands at 15 k-points) and 27 s (bands at 33 k-points) on 4 vCPUs (Intel Xeon).", "Our DFT code, r²SCAN+rVV10 single point with density of states (6 atoms, 108 k-points, 864-point k-mesh for the density of states): 42 s on 4 vCPUs (Intel Xeon).", "Our DFT code, r²SCAN+rVV10+SOC single point with density of states (6 atoms, 108 k-points, 864-point k-mesh for the density of states): 1.7 min on 16 vCPUs (Intel Xeon).", "Our DFT code, r²SCAN+rVV10+SOC single point with band energies, 2 runs (6 atoms, 108 k-points): 6 s (with a search for the band edges over many further k-points) and 8 s (bands at 11 k-points) on 16 vCPUs.", "Together these used 54 vCPU-minutes."]}}